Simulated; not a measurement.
{"formula": "CeHf3O8", "space_group": "P1", "property": "point defect", "of": {"defect": "Hf on Ce's site"}, "method": {"name": "r²SCAN supercell at one k-point, searched from several starting structures in PBEsol, corrected for its size, and set against HSE06's band edges", "program": "VASP 6.6.1, with our DFT code for the band edges and the permittivity, and pydefect 0.10.1 for the correction", "known_error": "This sort of defect wasn't checked systematically, but donors' levels deeper than 0.1 eV were 0.4 eV from measured ones on average, and anion vacancies' 0.6 eV; formation energies were 0.5 eV off for Schottky and Frenkel pairs, nearly all in halides, and a like calculation of neutral oxygen vacancies was 0.8 eV off."}, "notes": ["Charges from +2 to −2 were calculated, in a supercell of 96 atoms whose images lie 10.6 Å apart. There, at one mean-value k-point, away from Γ, VASP relaxed 15 defect structures with PBEsol, and then, with r²SCAN, the best at each charge that the defect held. A relaxation stops, often at its first step in the second functional, once it is predicted to gain under 4 meV more in the first or 8 meV in the second, and that gain is counted. One that runs out of steps may have up to 50 meV left. The size correction (after Kumagai and Oba) uses a static permittivity of 25 to 32 by axis.", "The band edges are HSE06's, by our DFT code, 3.7 eV apart. Aligned by the mean electrostatic potential, HSE06's valence-band top lies 0.66 eV below r²SCAN's, and its conduction-band bottom 0.85 eV above r²SCAN's, whose gap is 2.15 eV with the supercell's settings. These values leave out spin–orbit coupling, which narrows the ground state's gap by 0.12 eV. Unless it is said below, a deep level stays put while those edges move, so its depth changes by that edge's shift.", "An electron that might trap itself beside it wasn't sought. This Hf has no valence electron left to give once the defect's charge is 0, so at +2 the further holes are on the host's atoms, some of which may have formed a new bond. Only the nearest neighbours are listed, so longer bonds may be left out.", "The remaining notes are on the crystal's structure and ground state.", "The gap in r²SCAN is typically 20 to 30% too narrow, by our tests.", "With spin–orbit coupling a gap in r²SCAN is usually too narrow, so it needn't be nearer the real one than the gap without."], "caution": "Some of these results are doubtful; see the notes after them.", "structure": {"cell": {"a": 5.154, "b": 5.175, "c": 5.311, "alpha": 91.42, "beta": 90.39, "gamma": 91.58}, "sites": [["Ce", "1a", 0, 0, 0], ["Hf", "1a", 0.0246, 0.5139, 0.4563], ["Hf", "1a", 0.4815, 0.5132, 0.9538], ["Hf", "1a", 0.4838, 0.0194, 0.513], ["O", "1a", 0.2192, 0.2694, 0.705], ["O", "1a", 0.244, 0.7559, 0.74], ["O", "1a", 0.2951, 0.7592, 0.2535], ["O", "1a", 0.2996, 0.2706, 0.2233], ["O", "1a", 0.6626, 0.1782, 0.8456], ["O", "1a", 0.7218, 0.6904, 0.6495], ["O", "1a", 0.8116, 0.6293, 0.1434], ["O", "1a", 0.8166, 0.1615, 0.365]], "relaxed_in": "r²SCAN", "starting_structure": "an ordered model of a disordered alloy, made by putting other elements into a structure from the Materials Project or the Crystallography Open Database and relaxing it with the learned potential PET-OMat"}, "values": {"stable_charges": null, "transition_levels": null, "formation_energy_with_fermi_level_at_valence_band_top_eV": null, "formation_energy_with_fermi_level_in_mid_gap_eV": null}, "ground_state": {"method": "r²SCAN", "program": "our DFT code", "energy_above_hull_meV_per_atom": 56, "magnetic_order": "none"}, "notes_on_the_results": {"notes": ["The defect's levels aren't settled, since at a charge of 0, −1 and −2 a run didn't finish or didn't settle.", "The study goes on without counting those runs of the defect, so none of the numbers below is settled. That leaves no calculated state at a charge of −1 and −2, though one there may be stable. It may lie far lower, so any formation energy below may be far too high, and any charge beyond those that were calculated is a guess. As the Fermi level rises through the gap, the defect's charge goes from +2 to +1, then 0. (+2/+1) isn't settled: it comes out 0.66 eV above the valence-band top and 3.00 eV below the conduction-band bottom, but would move towards the trapped hole's level by as much as that one is too deep. The crossing (+2/0) doesn't depend on that, and lies 0.72 eV above the valence-band top. (+1/0) lies 0.77 eV above the valence-band top and 2.89 eV below the conduction-band bottom: its hole traps itself on a single O (one with 3 Hf neighbours). That comes from the closed shell's own orbital, counted from the band edge, which avoids the self-interaction that spreads such a carrier. This level moves with that edge, so HSE06's shift is no part of its depth. This study doesn't try the perfect crystal, which may trap a hole as deeply by itself.", "At a charge of 0, it has 7 O at 2.07 to 2.30 Å, where Ce had 7 O at 2.16 to 2.42 Å. At a charge of +2, it has 7 O at 2.08 to 2.24 Å, where Ce had 7 O at 2.16 to 2.42 Å, and lies 0.3 Å off the site, and one O atom has moved 1.3 Å off its site. At a charge of +1 the defect has the trapped hole. 66% of its orbital is on one O, with 15% in all on two more O nearby. The first O's 3 bonds to Hf, of 2.05 to 2.21 Å, lengthen by between 0.10 and 0.15 Å.", "Formation energy, not settled: −0.28 eV with the Fermi level in mid-gap (−1.71 eV at the valence-band top and −0.28 eV at the conduction-band bottom), under the conditions of growth that favour the defect most, with chemical potentials, counted from the elements at 0 K, of −9.21 eV for Hf and −8.95 eV for Ce, in equilibrium with solid HfO₂ from the Materials Project. Where the energy is below zero, the defect would form until it had moved the Fermi level. These energies put the crystal 56 meV per atom above its competing phases of other formulas, so it is taken as level with them, which narrows the chemical potentials' range or fixes them.", "At a charge of +1 the defect can capture an electron from the conduction-band bottom, which frees 2.89 eV. Its luminescence isn't settled, since its levels aren't, so these numbers are only for information. The atoms then move, by 3.1 amu^½ Å in mass-weighted distance, and give 0.94 eV to phonons, so the emission peaks at 1.95 eV. Of that relaxation, 0.27 eV is the correction for the cell's size, mostly for the ions' polarisation beyond it. The motion and its forces are only those within the cell. By the forces that set off that motion, the phonons' mean energy is 45 meV, and so the Huang–Rhys factor is 21. That makes the band 0.49 eV wide at half its height in the cold, and 0.58 eV at 300 K. The two states' parabolas cross 1.0 eV up, which is the classical barrier to capture without light. Any error in HSE06's gap passes into these energies.", "At a charge of 0, −1 and −2 at least one starting structure didn't settle, or rearranged the whole cell, and is left out. Where Hf has a partly filled d or f shell, its levels are less sure, since r²SCAN misplaces such a shell. Much of the conduction-band bottom lies on Ce, whose 4f levels r²SCAN misplaces, so the defect's levels are less sure than usual."]}, "run_times": {"this_property": ["Our DFT code, r²SCAN single point (12 atoms, 72 k-points): 21 s on 4 vCPUs (AMD EPYC).", "Our DFT code, HSE06 single point with band energies (12 atoms, 72 k-points, bands at 3 k-points): 1.7 min on 16 vCPUs (AMD EPYC).", "Our DFT code, r²SCAN single point with band energies (12 atoms, 128 k-points, bands at 4 k-points): 43 s on 4 vCPUs (AMD EPYC).", "Our DFT code, r²SCAN DFPT Γ-point phonons, permittivity and Born charges with their ground state (12 atoms, 108 k-points, 144-point k-mesh for the field's response in a reduced basis): 17 min on 16 vCPUs (AMD EPYC).", "pydefect, finite-size charge corrections, 20 runs: 2 to 6 s each on 4 vCPUs, summing to 58 s.", "Its runs, timed or not, include those on the perfect crystal, and any on an element, but not those behind its hull of competing phases."]}}